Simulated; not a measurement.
{"title": "NH₃ forming from NH₂ and a neighbouring NH, on bare GaN(10-10) (after 3 HBr)", "sort": "an anion's removal by a neighbour's proton", "process": "chemical etching, by neutral molecules or atoms in a vacuum, with no ions, light or solvent", "equation": "*NH₂ + *NH → *N + NH₃(g)", "notation": "A star marks an atom that is bound to the rest of the solid, a dot a dangling bond, and (g) one molecule or atom in the gas.", "surface": "bare GaN(10-10). The surface had already been through *Ga + *N + HBr(g) → *Ga–Br + *N–H. Then came *Ga + *NH + HBr(g) → *Ga–Br + *NH–H. Then came *Ga + *N + HBr(g) → *Ga–Br + *N–H. Each earlier step gave the lowest such product that a search found, whatever its barrier. Their halogens were then tried in other places nearby, which gave no form over 0.1 eV lower.", "series": [{"series": "An anion takes a neighbour's proton and leaves (the earlier steps: 3 × HBr)", "what_changes": "the surface and its site", "here": "bare GaN(10-10); NH₂"}], "method": {"slab": "The slab was cut from the bulk crystal, with 4 bilayers and a bare, relaxed back. The lowest 2 are held. For this record DFT relaxed all but the 48 held atoms of the slab's 102 (Ga₄₈N₄₈H₃Br₃), in a periodic cell of 10.85 by 10.35 Å at 118° (0.99 nm²) that is 25 Å high. The cell's sides and the held atoms' places were set beforehand, with our DFT code, another plane-wave PAW code.", "dft": "Plane-wave PAW DFT in VASP 6.6.1, with a cutoff of 500 eV, the Γ point alone, Gaussian smearing of 0.01 eV and a dipole correction. Each gas is one molecule in a box, at the same cutoff. The PAW datasets are VASP's Br_GW, Ga_d, H_GW and N_GW_new, whose projectors are applied in real space on slabs. Structures were converged on r²SCAN+rVV10's own forces, to 0.03 eV/Å unless a doubt says otherwise, by our optimiser, in which a learned potential only chooses the next point. Each energy is then a single point from a fresh start, with its total moment held at a whole number. Where a closed shell on a slab had orbitals that polarise easily, or a narrow gap, a start with opposed moments was tried too, and a triplet if that won, if the gap was narrow or, in r²SCAN+rVV10, if one atom had filled and empty levels close together. A molecule with a small gap was tried at other total moments. Other methods began from r²SCAN+rVV10's moments, and on a slab kept an open shell's total. The lowest state is given, and that search can miss a lower one. The values in HSE06-D3(BJ), rev-vdW-DF2 and RPBE are such single points on r²SCAN+rVV10's structures, and not those methods' own minima or saddles. RPBE has no dispersion term, so can put a state that dispersion binds, as it does a large adsorbed molecule, far too high. Short launches in RPBE start each run, seed its spins, and print the charges of r²SCAN+rVV10's orbitals, which they then hold still. Their energies and forces, of which VASP can warn, aren't used. HSE06's exact exchange is on VASP's coarser grid (PRECFOCK = Fast), which by an estimate puts about 1% of such cases off by 0.02 to 0.05 eV, or over 10% of a small value.", "search": "Paths were searched with the potential PET-MAD (PET-MAD-S 1.6, learned from r²SCAN without spin), with D3(BJ) added. From 1 choice of reacting atoms it relaxed 96 poses with the bonds half made, tried to climb from 2 of them to saddles, and drove the bonds from 10 other starts, and found 12 paths, repeats included. 2 of the lowest paths were then tried in DFT. The record gives the lowest, preferring those without side reactions. Each saddle has a negative curvature in DFT, and was followed down on both sides. A lower path, or another reaction altogether, may exist. Beside those counts, a second search from 21 new starts, with another learned potential, offered DFT one further path. The path that is given came from it. The lowest product was also sought by a second search, from new starts.", "zero_point_terms": "They are harmonic, from the vibrations of 14 atoms at and around the reacting bonds, with all the others held. DFT's are from central differences of 0.03 Å, which soften the turning of an X–H, so that a free H₂'s or HF's reads up to about 200i cm⁻¹. "}, "known_errors": ["This sort of step hasn't been checked against measurements. Where 17 saddles from the same search were set against experiments, mostly for small molecules on silicon and metals, r²SCAN+rVV10's energy from the gas was off by 0.38 eV on average (70% of their mean size), and too low in 16. These checks, and any counts of repeated searches, are from calculations in our DFT code, another code. The quickest 26 of 28 steps that were searched afresh in both codes had the same sort of outcome, though in one a search found only a part of the path. Their r²SCAN+rVV10 barriers and other energies differed by a mean 0.018 eV (under 2%), and by at most 0.05 eV but for two reaction energies (0.13 and 0.28 eV), whose searches probably found different products. The other 2 weren't compared.", "In a random 44 steps with a whole barrier, a harder search from another seed moved that by a mean 0.04 eV (3%), and lowered no highest saddle by over 0.05 eV, but in two it found only a barrier 0.3 or 0.5 eV (5 or 48%) higher. Of eight with a partial or stray path, it lowered one by 1.05 eV (75% of those barriers' mean). Of 11 with no barrier, it gave a saddle in one. ", "Energies are electronic ones, extrapolated to no smearing, with no zero-point, thermal or entropy terms and no spin–orbit coupling. They hold for this slab and coverage, and the slab's size wasn't varied for this case.", "A surface that earlier steps prepared may not be in its lowest form. "], "reacting_bonds": {"mechanism_searched": "A proton moves from NH to NH₂, which leaves as NH₃.", "site_and_mechanism": "directly", "bonds_to_form": ["N91–H102"], "bonds_to_break": ["N93–H102"], "bonds_free_to_break_or_stay": ["N91–Ga74", "N91–Ga76"]}, "outcome": "One saddle was found on the path. The step's largest rise is from the surface before the step to the products apart. Once what leaves is taken away, Br101 moves by 1.9 Å and bonds to Ga89. No path with both motions was calculated, and one may rise higher.", "values": [{"quantity": "barrier", "definition": "The energy of the saddle less that of the surface before the step.", "eV": {"r²SCAN+rVV10": 3.24, "HSE06-D3(BJ)": 3.36, "rev-vdW-DF2": 3.02, "RPBE": 2.94}, "agreement": "The slab's 3 methods with dispersion span 0.34 eV, or 10% of r²SCAN+rVV10's value.", "zero_point_term_to_add_eV": {"r²SCAN+rVV10": -0.18}}, {"quantity": "reverse barrier", "definition": "The energy of the saddle less that of the path's end.", "eV": {"r²SCAN+rVV10": 0.62, "HSE06-D3(BJ)": 0.63, "rev-vdW-DF2": 0.59, "RPBE": 0.6}, "agreement": "The slab's 3 methods with dispersion span 0.04 eV, or 6% of r²SCAN+rVV10's value.", "zero_point_term_to_add_eV": {"r²SCAN+rVV10": -0.15}}, {"quantity": "largest rise", "definition": "Each method's own largest rise from one state to a later one, between the reactants and the products, among the states that it calculated. In r²SCAN+rVV10 it's from the surface before the step to the products apart. In r²SCAN+rVV10 its surface after the step lies 0.56 eV above the lowest product found, so a better way to the gas may need up to that much less.", "eV": {"r²SCAN+rVV10": 3.98, "HSE06-D3(BJ)": 4.08, "rev-vdW-DF2": 3.57, "RPBE": 2.94}, "agreement": "The slab's 3 methods with dispersion span 0.51 eV, or 13% of r²SCAN+rVV10's value.", "zero_point_term_to_add_eV": {"r²SCAN+rVV10": -0.16}}, {"quantity": "reaction energy", "definition": "The energy of the products apart less that of the surface before the step. It's negative where the step releases energy. The surface after was relaxed from this path's end, and may not be in its lowest form.", "eV": {"r²SCAN+rVV10": 3.98, "HSE06-D3(BJ)": 4.08, "rev-vdW-DF2": 3.57, "RPBE": 2.73}, "agreement": "The slab's 3 methods with dispersion agree on the sign, and span 0.51 eV, or 13% of r²SCAN+rVV10's value. RPBE, without dispersion, has the same sign as r²SCAN+rVV10.", "zero_point_term_to_add_eV": {"r²SCAN+rVV10": -0.16}}, {"quantity": "reaction energy to the lowest product found", "definition": "The same equation's energy, to the lowest product of a separate search over sites and conformers, which a learned potential proposed and DFT relaxed. No path to that product was calculated. This case's series take this value. Its route or site: directly. In it Ga74 is bonded to N96, N80, N67 and Br101; Ga76 is bonded to N93, N82, N69 and Br101; N93 is bonded to Ga87, Ga76 and Ga78. The lowest product also has Ga74–Br101, Ga76–Br101, Ga85–Br99, Ga85–Br101 and Ga86–Br97 formed, and Ga85–Br97, Ga86–Br99 and Ga87–Br101 parted, which its energy includes.", "eV": {"r²SCAN+rVV10": 3.42, "HSE06-D3(BJ)": 3.38, "rev-vdW-DF2": 3.14, "RPBE": 2.7}, "agreement": "The slab's 3 methods with dispersion agree on the sign, and span 0.28 eV, or 8% of r²SCAN+rVV10's value. RPBE, without dispersion, has the same sign as r²SCAN+rVV10."}, {"quantity": "reaction energy before anything leaves", "definition": "The energy of the path's end less that of the surface before the step.", "eV": {"r²SCAN+rVV10": 2.62, "HSE06-D3(BJ)": 2.73, "rev-vdW-DF2": 2.43, "RPBE": 2.34}, "agreement": "The slab's 3 methods with dispersion agree on the sign, and span 0.30 eV, or 11% of r²SCAN+rVV10's value. RPBE, without dispersion, has the same sign as r²SCAN+rVV10.", "zero_point_term_to_add_eV": {"r²SCAN+rVV10": -0.04}}, {"quantity": "desorption energy of what leaves", "definition": "The energy of the products apart less that of the path's end. It includes the surface's relaxation afterwards, and no barrier to it was searched for. In r²SCAN+rVV10 its surface after the step lies 0.56 eV above the lowest product found, so a better way to the gas may need up to that much less.", "eV": {"r²SCAN+rVV10": 1.36, "HSE06-D3(BJ)": 1.35, "rev-vdW-DF2": 1.14, "RPBE": 0.38}, "agreement": "The slab's 3 methods with dispersion agree on the sign, and span 0.22 eV, or 16% of r²SCAN+rVV10's value. RPBE, without dispersion, has the same sign as r²SCAN+rVV10.", "zero_point_term_to_add_eV": {"r²SCAN+rVV10": -0.13}}], "rate_constants": {"about": "log₁₀ of rates in s⁻¹ over one saddle at one site, by harmonic transition-state theory. Each takes its method's energies, and r²SCAN+rVV10's quantum vibrations of the atoms that the zero-point terms cover, with those under 50 cm⁻¹ raised to that. The spread is that of the methods with dispersion. It isn't the whole error, since tunnelling, other paths, anharmonic motion and the other atoms' entropy are left out. None is given where a barrier is too low for the theory, or from a molecule that the method binds by under 3kT. They haven't been checked against measurements, and aren't rates of growth or etching.", "tables": [{"of": "From the surface before the step over the saddle. The products lie above this saddle, so the whole step can be far slower.", "rates": [{"celsius": 25, "log10_per_second": {"r²SCAN+rVV10": -38.6, "HSE06-D3(BJ)": -40.6, "rev-vdW-DF2": -34.9, "RPBE": -33.5}, "spread_in_decades": 5.7}, {"celsius": 250, "log10_per_second": {"r²SCAN+rVV10": -16.0, "HSE06-D3(BJ)": -17.2, "rev-vdW-DF2": -13.9, "RPBE": -13.1}, "spread_in_decades": 3.3}, {"celsius": 600, "log10_per_second": {"r²SCAN+rVV10": -4.0, "HSE06-D3(BJ)": -4.7, "rev-vdW-DF2": -2.7, "RPBE": -2.2}, "spread_in_decades": 2.0}]}, {"of": "Backwards from the path's end over the saddle.", "rates": [{"celsius": 25, "log10_per_second": {"r²SCAN+rVV10": 4.6, "HSE06-D3(BJ)": 4.4, "rev-vdW-DF2": 5.1, "RPBE": 4.9}, "spread_in_decades": 0.7}, {"celsius": 250, "log10_per_second": {"r²SCAN+rVV10": 8.1, "HSE06-D3(BJ)": 8.0, "rev-vdW-DF2": 8.4, "RPBE": 8.3}, "spread_in_decades": 0.4}, {"celsius": 600, "log10_per_second": {"r²SCAN+rVV10": 10.0, "HSE06-D3(BJ)": 10.0, "rev-vdW-DF2": 10.2, "RPBE": 10.2}, "spread_in_decades": 0.2}]}]}, "states": {"about": "All of these are r²SCAN+rVV10's, unless a key names another method. An atom's number is its place in the cell, and a bonded neighbour is any atom within about 1.3 times the sum of the covalent radii, which at a saddle can be a mere contact. Energies count from the surface before the step, with any arriving gas far away. An imaginary wavenumber is from DFT's curvature along a direction that the optimiser's model gave, so its size is roughly a lower limit. Stiff vibrations are the harmonic ones above 1300 cm⁻¹, of the atoms around the reacting bonds alone. A slab's gap and edges are those of the whole thin slab at its k-points, surface states and underside included, so they aren't the material's own. Where a molecule has no bound empty level, its LUMO is a state of its box. The dipole is the whole cell's, and is positive where its positive end is on top. Bader's charges are from VASP's smooth valence density, in basins that critic2 found, and in tests lay up to 0.23 e from those of our DFT code (about 6% of Si's, and 10% of H's). ", "in_order": [{"state": "the surface before the step", "is": "a minimum", "energy_eV": 0.0, "lengths_Å": {"N91–H102": 3.28, "N93–H102": 1.02, "N91–Ga74": 1.95, "N91–Ga76": 1.93}, "stiff_vibrations_per_cm": [1564, 3249, 3418, 3449], "bonded_neighbours_Å": {"Ga74": "N96 1.87, N80 1.95, N91 1.95, N67 1.98", "Ga76": "N93 1.92, N91 1.93, N69 1.93, N82 1.94", "N91": "H98 1.02, H100 1.03, Ga76 1.93, Ga74 1.95", "N93": "H102 1.02, Ga76 1.92, Ga78 1.94, Ga87 1.98", "H102": "N93 1.02"}, "bader_charges_e": {"Ga74": 1.64, "Ga76": 1.65, "N91": -1.45, "N93": -1.52, "H102": 0.45}, "gap_eV": {"r²SCAN+rVV10": 2.08, "HSE06-D3(BJ)": 2.98}, "band_edges_from_the_vacuum_eV": {"r²SCAN+rVV10": {"highest_filled": -6.85, "lowest_empty": -4.77}, "HSE06-D3(BJ)": {"highest_filled": -7.39, "lowest_empty": -4.41}}, "dipole_e_Å": -0.53}, {"state": "the path's start", "is": "a minimum", "energy_eV": 0.0, "lengths_Å": {"N91–H102": 3.28, "N93–H102": 1.02, "N91–Ga74": 1.95, "N91–Ga76": 1.93}}, {"state": "the saddle", "is": "a saddle", "energy_eV": 3.24, "lengths_Å": {"N91–H102": 1.32, "N93–H102": 1.43, "N91–Ga74": 2.74, "N91–Ga76": 2.0}, "angles_deg": {"N93–H102–N91": 139, "Ga74–N91–H102": 155, "Ga76–N91–H102": 67}, "imaginary_wavenumber_per_cm": 1569, "stiff_vibrations_per_cm": [1443, 1543, 1648, 3272, 3400], "bonded_neighbours_Å": {"Ga74": "N96 1.85, N80 1.91, N67 1.95", "Ga76": "N93 1.89, N69 1.89, N82 1.93, N91 2.00, H102 1.91", "N91": "H98 1.02, H100 1.03, H102 1.32, Ga76 2.00", "N93": "Ga76 1.89, Ga78 1.91, Ga87 1.92", "H102": "N91 1.32, Ga76 1.91"}, "bader_charges_e": {"Ga74": 1.53, "Ga76": 1.62, "N91": -1.44, "N93": -1.57, "H102": 0.46}, "gap_eV": {"r²SCAN+rVV10": 1.91, "HSE06-D3(BJ)": 2.78}, "dipole_e_Å": -0.64}, {"state": "the path's end", "is": "a minimum", "energy_eV": 2.62, "lengths_Å": {"N91–H102": 1.03, "N93–H102": 2.47, "N91–Ga74": 2.91, "N91–Ga76": 2.1}, "stiff_vibrations_per_cm": [1360, 1604, 1633, 3129, 3311, 3367], "bonded_neighbours_Å": {"Ga74": "N96 1.83, N80 1.89, N67 1.90", "Ga76": "N93 1.84, N82 1.95, N69 1.96, N91 2.10", "N91": "H98 1.02, H102 1.03, H100 1.04, Ga76 2.10", "N93": "Ga76 1.84, Ga78 1.86, Ga87 1.88", "H102": "N91 1.03"}, "bader_charges_e": {"Ga74": 1.51, "Ga76": 1.61, "N91": -1.38, "N93": -1.58, "H102": 0.49}, "gap_eV": {"r²SCAN+rVV10": 1.73, "HSE06-D3(BJ)": 2.62}, "dipole_e_Å": -0.53, "other_bonds_since_the_reactants": "Ga90–Br97 formed"}, {"state": "the surface after the step", "is": "a minimum", "bonded_neighbours_Å": {"Ga74": "N96 1.83, N80 1.89, N67 1.93", "Ga76": "N93 1.81, N82 1.91, N69 1.92", "N93": "Ga76 1.81, Ga87 1.88, Ga78 1.91"}, "bader_charges_e": {"Ga74": 1.5, "Ga76": 1.5, "N93": -1.51}, "gap_eV": {"r²SCAN+rVV10": 1.75, "HSE06-D3(BJ)": 2.6}, "band_edges_from_the_vacuum_eV": {"r²SCAN+rVV10": {"highest_filled": -6.87, "lowest_empty": -5.13}, "HSE06-D3(BJ)": {"highest_filled": -7.38, "lowest_empty": -4.78}}, "dipole_e_Å": -0.64, "other_bonds_since_the_reactants": "Ga89–Br101 formed"}, {"state": "the leaving gas", "is": "a molecule of NH₃", "lengths_Å": {"N91–H102": 1.01}, "stiff_vibrations_per_cm": [1662, 1662, 3443, 3565, 3565], "bonded_neighbours_Å": {"N91": "H102 1.01, H98 1.01, H100 1.01", "H102": "N91 1.01"}, "bader_charges_e": {"N91": -1.2, "H102": 0.39}, "homo_lumo_gap_eV": {"r²SCAN+rVV10": 6.21, "HSE06-D3(BJ)": 6.76}}]}, "structures": {"about": "Positions in Å of the reacting groups and the atoms that hold them, with the vacuum along +z. The minima and saddles are r²SCAN+rVV10's. The slab is periodic in its plane, so two bonded atoms may be printed a cell apart.", "the path's start": "N67 -4.62 8.57 12.44; N69 -1.85 10.06 12.44; Ga74 -5.02 9.13 14.29; Ga76 -2.18 10.68 14.24; Ga78 0.68 12.14 14.28; N80 -5.87 10.89 14.28; N82 -3.14 12.36 14.25; Ga87 0.49 9.08 15.22; N91 -3.36 9.54 15.26; N93 -0.47 10.80 15.11; N96 -6.02 7.80 15.14; H98 -2.94 8.72 15.67; H100 -3.66 10.08 16.09; H102 -0.59 11.07 16.09", "the saddle": "N67 -4.61 8.57 12.45; N69 -1.87 10.04 12.37; Ga74 -5.08 9.13 14.25; Ga76 -2.14 10.73 14.11; Ga78 0.63 12.09 14.40; N80 -5.84 10.88 14.29; N82 -3.16 12.37 14.24; Ga87 0.45 9.14 15.23; N91 -2.86 9.79 15.72; N93 -0.55 10.78 15.13; N96 -5.97 7.81 15.18; H98 -2.81 8.84 16.08; H100 -3.48 10.30 16.35; H102 -1.66 10.30 15.90", "the path's end": "N67 -4.62 8.56 12.40; N69 -1.89 10.05 12.45; Ga74 -5.23 9.10 14.12; Ga76 -2.08 10.70 14.29; Ga78 0.65 12.10 14.35; N80 -5.85 10.88 14.26; N82 -3.15 12.33 14.29; Ga87 0.41 9.17 15.24; N91 -2.96 9.62 15.86; N93 -0.45 10.83 15.12; N96 -5.97 7.81 15.18; H98 -3.46 8.73 15.95; H100 -3.51 10.28 16.43; H102 -2.09 9.48 16.40"}, "run_times": ["search for the lowest product with the learned potential PET-MAD and D3(BJ), 4 runs (98 to 102 atoms): 153 to 205 s each on 16 vCPUs (AMD EPYC, Intel Xeon).", "r²SCAN+rVV10 relaxation in VASP, with the learned potential PET-MAD choosing the steps, 3 runs (96 to 98 atoms): 570 to 1,370 s each on 16 vCPUs (AMD EPYC).", "r²SCAN+rVV10 single point in VASP, after a rough start in RPBE, 20 runs (96 to 102 atoms): 277 to 2,049 s each on 32 vCPUs (AMD EPYC, Intel Xeon).", "r²SCAN+rVV10 relaxation of a molecule in VASP, with the learned potential PET-MAD choosing the steps, 3 runs (2 to 4 atoms): 61 to 79 s each on 8 vCPUs (AMD EPYC).", "r²SCAN+rVV10 single point of a molecule in VASP, after a rough start in RPBE, 3 runs (2 to 4 atoms): 95 to 108 s each on 8 vCPUs (AMD EPYC, Intel Xeon).", "r²SCAN+rVV10 relaxation in VASP, with the learned potential PET-MAD choosing the steps, 13 runs (98 to 102 atoms): 315 to 3,189 s each on 32 vCPUs (AMD EPYC, Intel Xeon).", "relaxations with the learned potential PET-MAD and D3(BJ), 3 runs (98 to 102 atoms): 237 to 603 s each on 8 vCPUs (AMD EPYC).", "search for the step's paths with the learned potential PET-MAD and D3(BJ) (102 atoms): 748 s on 16 vCPUs (AMD EPYC).", "starts for a second search with the learned potential PET-MAD and D3(BJ) (102 atoms): 295 s on 8 vCPUs (AMD EPYC).", "searches for saddles and their ends with a learned potential, and not DFT (102 atoms): 13 s on one shared H100.", "single points on a second search's paths with the learned potential PET-MAD and D3(BJ) (102 atoms): 53 s on 4 vCPUs (Intel Xeon).", "r²SCAN+rVV10 search for saddles and their ends in VASP, with the learned potential PET-MAD choosing the steps (102 atoms): 8,662 s on 32 vCPUs (Intel Xeon).", "first guesses at the step's saddles with the learned potential PET-MAD and D3(BJ) (102 atoms): 170 s on 16 vCPUs (Intel Xeon).", "relaxations with a learned potential, and not DFT (98 atoms): 7 s on one shared H100.", "checks of the proposed structures with the learned potential PET-MAD and D3(BJ) (102 atoms): 22 s on 8 vCPUs (Intel Xeon).", "rev-vdW-DF2 single point in VASP, after a rough start in RPBE, 5 runs (98 to 102 atoms): 224 to 929 s each on 16 vCPUs (AMD EPYC, Intel Xeon).", "RPBE single point in VASP, after a rough start in RPBE, 5 runs (98 to 102 atoms): 165 to 318 s each on 16 vCPUs (AMD EPYC, Intel Xeon).", "HSE06-D3(BJ) single point in VASP, after a rough start in RPBE, 5 runs (98 to 102 atoms): 460 to 735 s each on 32 vCPUs (AMD EPYC).", "rev-vdW-DF2 single point of a molecule in VASP, after a rough start in RPBE (4 atoms): 33 s on 8 vCPUs (AMD EPYC).", "RPBE single point of a molecule in VASP, after a rough start in RPBE (4 atoms): 18 s on 8 vCPUs (AMD EPYC).", "HSE06-D3(BJ) single point of a molecule in VASP, after a rough start in RPBE (4 atoms): 27 s on 8 vCPUs (AMD EPYC).", "r²SCAN+rVV10 force constants by finite differences in VASP, 4 runs (98 to 102 atoms): 5,348 to 7,850 s each on 32 vCPUs (AMD EPYC, Intel Xeon).", "r²SCAN+rVV10 force constants by finite differences in VASP (4 atoms): 451 s on 8 vCPUs (AMD EPYC)."]}